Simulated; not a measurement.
{"step": "SiH3Cl* → SiH3* + Cl*", "face": "C49-TiSi₂(021)", "about": "Part of a network of reactions for the thermal atomic layer deposition of TiSi2 on itself. The slab was cut from the crystal at rev-vdW-DF2's lattice (a = 3.537, b = 13.585, c = 3.572 Å), and is 8.6 Å thick, with its lowest 56% of atoms held and Si outermost. In rev-vdW-DF2 it had the lowest surface energy, by only 0.1%, of 34 endings of 9 low-index faces that aren't polar, each in its smallest cell, at chemical potentials midway between those of the film's equilibria with its two neighbouring solids. In rev-vdW-DF2's tests of this slab with Cl, CO and an adatom, a finer k-mesh than the energies' moved an energy of adsorption by up to 0.010 eV (0.7%), a wider cell (where the site was the same) by 0.01 eV (0.8%), and more held layers by 0.04 eV (3.3%), where the percentages are of those energies' mean size. By rev-vdW-DF2's static energies this ending would take up more Si even at the film's Si-poor limit, so a lone fragment here binds to a face that would probably be partly covered. The solid TiSi2 of a cycle's reactions is the usual form, against which this one's static energy is -0.015 eV an atom in rev-vdW-DF2. The film is taken to be this form of the crystal, though it may grow in another, or be amorphous.", "method": "Plane-wave PAW DFT in our DFT code. rev-vdW-DF2 made the structures and vibrations, from starts that learned potentials proposed, and r²SCAN+rVV10, optB88-vdW and RPBE are single points on those structures. optB88-vdW is close kin to rev-vdW-DF2, so their agreement shows little, and RPBE has no dispersion, so it binds large fragments too weakly. A star marks what is adsorbed. Each fragment is alone in its cell on a clean face, where a film that grows is crowded and rough. Energies are electronic, with no zero-point energy unless they say so. The slab is Ti30Si60, with its lowest 50 atoms held, in a cell of 1.36 nm² by 25 Å, with a dipole correction. Its k-mesh is 2×2 shifted for structures and 3×3 for energies, which are extrapolated from a Gaussian smearing of 0.2 eV. Each energy had a search for lower electronic states. rev-vdW-DF2's also tested for a magnet, and the other methods have spin only where it found one. Wavenumbers are with the slab held still, so by the reduced mass the stretch of a bond to one of its atoms is too low, by up to about half where that atom is much the lighter. Reactants and products are each at their lowest found, and apart, from runs that aren't among those timed here. For a metal complex that any cycle doses, a whole silane, H2, O2, O3 and N2O, that is only among the forms in which it lands from the gas. Free molecules and solids were relaxed in rev-vdW-DF2 too, in cells and meshes of their own, and each method has one cutoff for them and the slab. Atoms count as bonded within 1.22 times the sum of their covalent radii plus 0.1 Å, and hollows of different stacking aren't told apart.", "search": "The learned potential PET-MAD began 18 scans and 40 guesses with the bonds half made, and refined the lowest, which it also tried at 24 other places. Another learned potential climbed from 32 copies of the lowest tops. DFT tried 4 of the lowest paths, and a lower one may exist. Moves between sites and conformers are taken to be faster than the step. One calculator jumped between all these structures, which is the likely cause of any warning on its trajectory's energy.", "known_errors": ["Against 15 barriers of small molecules on Ru, Rh, Ir and NiAl, derived from measurements (three are those of functionals that match molecular beams, one of them RPBE), the mean absolute error was 0.41 eV (46% of the mean size) in rev-vdW-DF2, 0.50 (55%) in r²SCAN+rVV10, 0.35 (39%) in optB88-vdW and 0.16 (18%) in RPBE. On average rev-vdW-DF2 put the 7 from the gas 0.56 eV (77%) too low, the 5 splittings on the surface 0.29 eV (31%) too low and the 3 recombinations 0.28 eV (22%) too high. In rev-vdW-DF2, 29 differences between them of over 0.2 eV (0.87 on average) were 58% off, and 86% had the right sign. So rev-vdW-DF2 missed our pass mark (0.2 eV and 25%, with differences under 50% off and 85% right in sign). RPBE met it. Trends between faces are barely tested. No measured case had a halogen, a precursor or a large ligand, or was on Mo or a silicide.", "A random 162 steps were searched again on PET-MAD alone, about three times as hard and from another seed. In rev-vdW-DF2 its top was over 0.1 eV lower (about 14% of a typical barrier) in 24, and that much higher in 11. Only 10 of the lower ones were converged saddles that lead to the products, and those were at most 0.5 eV lower.", "As a test of the program alone, VASP made r²SCAN+rVV10 single points on the same structures for 1099 steps of smaller fragments without spin. Its barriers differed from our DFT code's by a mean 0.004 eV (0.6% of their mean size), and by at most 0.03."], "outcome": "The top is a saddle that was converged on DFT's forces, with a negative curvature along its mode. DFT relaxations from its two sides gave the structures before and after it. Those could stop at 0.05 eV/Å, so either may be a shelf and no true minimum.", "top_above_the_reactants_eV": {"rev-vdW-DF2": 0.07, "r²SCAN+rVV10": 0.1, "optB88-vdW": 0.14, "RPBE": 0.17, "range": "0.10 eV, 83% of their mean size (0.07 eV without RPBE)"}, "top_above_the_free_molecule_eV": {"rev-vdW-DF2": -0.34, "r²SCAN+rVV10": -0.3, "optB88-vdW": -0.25, "RPBE": 0.4, "range": "0.74 eV, 229% of their mean size (0.09 eV without RPBE)", "signs": "differ, but only by RPBE's"}, "reaction_energy_eV": {"rev-vdW-DF2": -1.29, "r²SCAN+rVV10": -1.44, "optB88-vdW": -1.24, "RPBE": -1.02, "range": "0.42 eV, 34% of their mean size (0.20 eV without RPBE)", "signs": "agree"}, "rates": {"about": "By transition-state theory, at kT/h over the highest in free energy of the top and the two sides, with no tunnelling, diffusion or count of equivalent paths. Where two fragments meet, a constant is per site, and is to be multiplied by both coverages. The adsorbate's atoms vibrate harmonically on a rigid slab, with imaginary modes and those under 50 cm⁻¹ raised to that, which understates the entropy of what is loosely bound.", "°C": [200, 300, 400], "forward": {"rev-vdW-DF2_zero_point_change_to_the_top_eV": -0.07, "rev-vdW-DF2_prefactor_over_the_top_at_300_°C_per_s": "7.8e+11", "log10_rate_constant_per_s": {"rev-vdW-DF2": [11.9, 11.9, 11.9], "r²SCAN+rVV10": [11.5, 11.6, 11.7], "optB88-vdW": [11.1, 11.2, 11.4], "RPBE": [10.7, 10.9, 11.1], "range": [1.2, 1.0, 0.8], "range_without_RPBE": [0.8, 0.7, 0.5]}}, "backward": {"rev-vdW-DF2_zero_point_change_to_the_top_eV": -0.06, "rev-vdW-DF2_prefactor_over_the_top_at_300_°C_per_s": "5.7e+12", "log10_rate_constant_per_s": {"rev-vdW-DF2": [-1.2, 1.3, 3.0], "r²SCAN+rVV10": [-3.1, -0.3, 1.7], "optB88-vdW": [-1.4, 1.1, 2.9], "RPBE": [0.6, 2.8, 4.3], "range": [3.7, 3.1, 2.6], "range_without_RPBE": [1.9, 1.6, 1.3]}}, "from_the_gas": {"about": "Of an ideal gas that is trapped at every collision, and then either leaves or takes this step, on 15 sites a nm².", "collisions_per_site_and_s_at_10_Pa": [9900.0, 9000.0, 8300.0], "log10_chance_per_collision": {"rev-vdW-DF2": [-0.4, -0.9, -1.2], "r²SCAN+rVV10": [-0.7, -1.1, -1.4], "optB88-vdW": [-1.2, -1.6, -1.8], "RPBE": [-8.1, -7.3, -6.7], "range": [7.7, 6.4, 5.5], "range_without_RPBE": [0.8, 0.7, 0.6]}}}, "in_rev-vdW-DF2": {"apart": {"SiH3Cl*": "Si to 1 Si and 1 Ti; H to 1 Ti", "Cl*": "Cl to 1 Si and 1 Ti", "SiH3*": "Si to 1 Si and 1 Ti; H to 1 Ti"}, "along_the_path": {"before": {"eV_against_the_top_on_the_structures_mesh": -0.07, "parting_Si1–Cl5_Å": 2.11, "bonded": "Si to 1 Si and 1 Ti; H to 1 Ti"}, "top": {"eV_against_the_top_on_the_structures_mesh": 0.0, "parting_Si1–Cl5_Å": 2.23, "bonded": "Si to 1 Si and 1 Ti; H to 1 Si and 1 Ti"}, "after": {"eV_against_the_top_on_the_structures_mesh": -0.43, "parting_Si1–Cl5_Å": 3.38, "bonded": "Si to 1 Si and 1 Ti; H to 1 Si and 1 Ti; Cl to 1 Si"}}, "at_the_top": {"bonds_to_the_slab_Å": {"Si1–Ti(s)": [2.67], "Si1–Si(s)": [2.73], "H2–Si(s)": [1.81], "H2–Ti(s)": [1.85]}, "own_bonds_Å": {"Si1–H2": 1.84, "Si1–H3": 1.5, "Si1–H4": 1.5, "Si1–Cl5": 2.23}, "bader_charge_e": -0.6, "bader_charges_e": {"Si1": 1.84, "H2": -0.48, "H3": -0.64, "H4": -0.63, "Cl5": -0.69}, "work_function_eV": {"clean": 4.95, "with_it": 5.15}, "d_band_centre_of_the_bonded_atoms_when_clean_eV": 1.01, "largest_move_of_a_slab_atom_Å": 0.11, "wavenumbers_cm-1": "30i 60 110 152 227 321 339 499 692 738 759 860 1343 2094 2123", "structure_Å": "Si1 0.00 0.00 1.51; H2 -0.31 1.57 0.59; H3 -1.15 0.32 2.42; H4 0.50 -1.38 1.81; Cl5 1.59 1.13 2.61; Ti(s) 0.08 0.78 -1.04; Si(s) -1.62 -1.17 -0.34; Si(s) -0.09 3.27 0.02"}}, "notes": ["SiH3Cl* is taken as it lands from the gas, with no full bond from its Si to the slab. A form with one may be much lower, and may be the one in which it lands on another face.", "Past the top further bonds part, to give SiH2* + Cl* + H*, so the path doesn't end at the equation's products, and any backward rate follows only from detailed balance.", "In RPBE the reactant lies above the free molecule at this structure, so that method's rates here mean little."], "run_times": ["a search for a fragment's poses with the learned potential PET-MAD (95 atoms): 356 s on 16 vCPUs (Intel Xeon).", "a search for a step's saddles with the learned potential PET-MAD (95 atoms): 1,160 s on 16 vCPUs (Intel Xeon).", "rev-vdW-DF2 search for a saddle and its ends in our DFT code, with the learned potential PET-MAD choosing the steps, 2 runs (95 atoms): 546 to 755 s each on 16 vCPUs (AMD EPYC, Intel Xeon).", "rev-vdW-DF2 relaxation of a slab in our DFT code (90 atoms): 52 s on 16 vCPUs (Intel Xeon).", "rev-vdW-DF2 single point on a slab in our DFT code, with a search for lower electronic states, 3 runs (90 to 95 atoms): 31 to 555 s each on 16 vCPUs (AMD EPYC, Intel Xeon).", "r²SCAN+rVV10 single point on a slab in our DFT code, with a search for lower electronic states, 2 runs (90 to 95 atoms): 119 to 138 s each on 16 vCPUs (AMD EPYC).", "optB88-vdW single point on a slab in our DFT code, with a search for lower electronic states, 2 runs (90 to 95 atoms): 33 to 70 s each on 16 vCPUs (AMD EPYC, Intel Xeon).", "RPBE single point on a slab in our DFT code, with a search for lower electronic states, 2 runs (90 to 95 atoms): 44 s each on 16 vCPUs (AMD EPYC, Intel Xeon).", "searches for saddles and their ends with a learned potential, and not DFT (95 atoms): 22 s on one shared H100.", "rev-vdW-DF2 force constants of an adsorbate by finite differences in our DFT code (95 atoms): 506 s on 16 vCPUs (Intel Xeon)."]}